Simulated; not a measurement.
{"formula": "CaFeAgP", "space_group": "P4/nmm", "property": "magnetic ground state among collinear orders", "method": {"name": "r²SCAN", "program": "dft", "known_error": "On metals of V to Ni other than oxides and halides in our tests, it told rightly whether a magnet has a net moment or is an antiferromagnet in 82 of 96, made strong magnets' net moments 14% too large on average, and gave moments to 13 of 22 that have no magnetic order. Its competing phases and elements may have used any of our builds. Put on one zero, their energies agreed within 0.13 meV per atom in nine of ten, but about one magnetic run in fifty ended in another state."}, "notes": ["The moments are spins alone, and a site's is that within a sphere whose radius is about 0.4 of its atom's shortest bond.", "r²SCAN puts the magnetic metals Cr, Fe and Co too low in energy beside many of their compounds, so one that has been made can seem unstable, most of all where that element is among its competing phases.", "Plain r²SCAN's moments in the antiferromagnetic metals that we tested were about right where the measured ones are large, but 1 to 2 μB too high where those are about 2 μB or less. Plain r²SCAN also gives moments, small or large, to many metals that have no magnetic order.", "In square sheets of Fe in tetrahedra, r²SCAN gives moments that are too large, and often a gap. Real crystals with such sheets are mostly metals, with smaller moments or, as in FeSe and LiFeAs, no magnetic order."], "caution": "Some of these results are doubtful; see the notes after them.", "values": {"magnetic_order": "antiferromagnetic", "kind_of_order_is_decided_in_this_method": true, "net_moment_μB_per_formula_unit": 0.0, "site_moments_μB": {"Fe": [2.4, -2.4]}, "list_of_orders": [{"order": "the ground state's order (spins opposed in half of the Fe–Fe pairs at 2.69 Å, all at 3.80 Å and none at 10.52 Å)", "energy_meV_per_magnetic_atom": -164}, {"order": "spins opposed in half of the Fe–Fe pairs at 2.69 Å, all at 3.80 Å and all at 10.52 Å", "energy_meV_per_magnetic_atom": -162}, {"order": "spins opposed in half of the Fe–Fe pairs at 2.69 Å, half at 3.80 Å and all at 10.52 Å", "energy_meV_per_magnetic_atom": -52}, {"order": "parallel spins", "energy_meV_per_magnetic_atom": 0}, {"order": "spins opposed in all of the Fe–Fe pairs at 2.69 Å, none at 3.80 Å and none at 10.52 Å", "energy_meV_per_magnetic_atom": 16.6}]}, "structure": {"origin_choice": 2, "cell": {"a": 3.805, "c": 10.518}, "sites": [["Ca", "2c", 0.25, 0.25, 0.249], ["Fe", "2a", 0.75, 0.25, 0], ["Ag", "2b", 0.75, 0.25, 0.5], ["P", "2c", 0.25, 0.25, 0.8759]], "relaxed_in": "r²SCAN", "starting_structure": "a calculated one from the Alexandria database"}, "ground_state": {"method": "r²SCAN", "program": "dft", "energy_above_hull_meV_per_atom": 102}, "notes_on_the_results": {"notes": ["By their coarse meshes of k-points, the list's energies can be several meV off.", "Spins are opposed in half of the Fe–Fe pairs at 2.69 Å and in all at 3.80 Å. The spins form alternating (110) layers, 2.7 Å apart.", "This is the lowest state found from 24 collinear starts. The list's distances and energies, per Fe, are from rougher runs with fewer k-points, on one structure close to the final one. With the two compared states relaxed and with the full k-points, this state lies 80 meV per Fe below parallel spins. The list leaves out further states, from +2.6 up.", "In its magnetic order, a distortion strains the crystal by up to 0.9%, which is averaged out in the structure that is given."]}}